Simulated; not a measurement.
{"formula": "SnGe2Te3", "space_group": "P-3m1", "property": "band gap", "method": {"name": "HSE06, without phonons or spin–orbit coupling, but for the values that name the coupling", "program": "dft", "known_error": "In our tests on 27 semiconductors to which it gave under 1 eV, HSE06 missed the measured gap by 0.2 eV on average."}, "notes": ["The change that spin–orbit coupling makes to the gap is from HSE06 made self-consistent with it.", "The gap with the coupling is the one to compare with measurement.", "In our tests on 16 gaps under 4 eV, HSE06 with the coupling was 0.2 eV narrower than measured on average, and it can be 1 eV narrower in an ionic crystal."], "caution": "Some of these results are doubtful; see the notes after them.", "structure": {"cell": {"a": 4.282, "c": 10.522}, "sites": [["Sn", "1a", 0, 0, 0], ["Ge", "2d", "1/3", "2/3", 0.3409], ["Te", "1b", 0, 0, 0.5], ["Te", "2d", "1/3", "2/3", 0.8185]], "relaxed_in": "r²SCAN+rVV10", "starting_structure": "a calculated one from the Open Quantum Materials Database"}, "values": {"band_gap_eV": 0.3, "gap_type": "indirect, but nearly direct", "valence_top_at": "A", "conduction_bottom_at": "L", "least_direct_gap_eV": 0.31, "least_direct_gap_at": "A", "band_gap_with_spin_orbit_eV": 0.09, "least_direct_gap_with_spin_orbit_eV": 0.11}, "ground_state": {"method": "r²SCAN+rVV10", "program": "dft", "energy_above_hull_meV_per_atom": 36, "band_gap_eV": 0.05, "band_gap_with_spin_orbit_eV": 0.0, "magnetic_order": "none"}, "notes_on_the_results": {"notes": ["In so narrow a gap the coupling may have inverted the bands, which this calculation doesn't check."]}, "run_times": {"this_property": ["HSE06 single point with band energies, 4 runs (6 atoms, 144 k-points): from 27 s (bands at 3 k-points) to 31 s (bands at 9 k-points) on 16 vCPUs (AMD EPYC), summing to 1.9 min.", "HSE06+SOC single point with band energies, 4 runs (6 atoms, 144 k-points): from 2.4 min (bands at 2 k-points) to 2.5 min (bands at 3 k-points) on 32 vCPUs (AMD EPYC), summing to 9.7 min.", "Together these used 5.7 vCPU-hours."]}}